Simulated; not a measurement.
{"formula": "C2H5NaO6P2Zn", "space_group": "P2_1/c", "property": "point defect", "of": {"defect": "S on O's site", "site": ["O", "4e", 0.4336, 0.0756, 0.1447]}, "method": {"name": "DD-RSH-CAM supercell at one k-point, with the atoms held where r²SCAN+rVV10 left them after a search in PBEsol, and corrected for its size", "program": "VASP 6.6.1, with our DFT code for the band gap and the permittivities, and pydefect 0.10.1 for the correction"}, "notes": ["An electron that might trap itself beside it wasn't sought.", "The remaining notes are on the crystal's structure and ground state.", "The gap in r²SCAN+rVV10 is typically 20 to 30% too narrow, by our tests."], "caution": "Some of these results are doubtful; see the notes after them.", "structure": {"cell": {"a": 5.235, "b": 16.1, "c": 9.866, "beta": 120.79}, "sites": [["Na", "4e", 0.2431, 0.1501, 0.3197], ["Zn", "4e", 0.4801, 0.6882, 0.3931], ["H", "4e", 0.0944, 0.5623, 0.5933], ["H", "4e", 0.2216, 0.6097, 0.7775], ["H", "4e", 0.2348, 0.5122, 0.9753], ["H", "4e", 0.2665, 0.1233, 0.675], ["H", "4e", 0.3825, 0.093, 0.869], ["C", "4e", 0.2525, 0.6078, 0.6759], ["C", "4e", 0.4265, 0.0842, 0.7727], ["P", "4e", 0.1563, 0.7082, 0.5811], ["P", "4e", 0.3345, 0.5231, 0.2192], ["O", "4e", 0.0152, 0.5382, 0.1723], ["O", "4e", 0.1478, 0.2355, 0.9459], ["O", "4e", 0.1476, 0.7005, 0.4231], ["O", "4e", 0.3802, 0.5425, 0.0753], ["O", "4e", 0.3987, 0.7309, 0.19], ["O", "4e", 0.4336, 0.0756, 0.1447]], "relaxed_in": "r²SCAN+rVV10", "starting_structure": "a measured one from the Crystallography Open Database"}, "values": {"stable_charges": null, "transition_levels": null}, "ground_state": {"method": "r²SCAN+rVV10", "program": "our DFT code", "energy_above_hull_meV_per_atom": 30, "magnetic_order": "none"}, "notes_on_the_results": {"notes": ["Charges from +2 to −2 were calculated, in a supercell of 136 atoms whose images lie 9.9 Å apart. There, at one mean-value k-point, away from Γ, VASP relaxed 16 defect structures with PBEsol, and then, with r²SCAN+rVV10, the best at each charge that the defect held. A relaxation stops, often at its first step in the second functional, once it is predicted to gain under 4 meV more in the first or 8 meV in the second, and that gain is counted. One that runs out of steps may have up to 50 meV left. The size correction (after Kumagai and Oba) uses a static permittivity of 4.7 to 5.1 by axis. Of three sites it is on the one that is lowest at a charge of 0, by 0.06 and 0.44 eV in PBEsol. Its other charges were started only there, and on another site its levels may differ. Of the six sites that O has, only three were calculated.", "VASP then ran DD-RSH-CAM on three of the defect's structures and on the perfect cell, with the atoms held. Those are the states that were stable in r²SCAN or might become so, and the hybrid hasn't tested any other charge. The valence-band top is the perfect cell's highest level, moved by r²SCAN's step from its k-point to the true top, and the gap of 9.2 eV is DD-RSH-CAM's by our DFT code. DD-RSH-CAM's share of exact exchange falls from 100% at short range to 39% at long range, which is the inverse of the crystal's electronic permittivity, and is half way between at 0.4 Å.", "Its levels in DD-RSH-CAM aren't settled, since not every run finished soundly.", "Counting from the valence-band top, the study from r²SCAN+rVV10's energies, in HSE06's gap of 6.6 eV, has (+1/0) at 0.85 eV. That puts (+1/0) 5.73 eV below HSE06's conduction-band bottom.", "These further numbers aren't settled. By DD-RSH-CAM's own states, at +1 and 0, (+1/0) lies 2.28 eV above the valence-band top."], "on_the_method": {"known_error": "This sort of defect wasn't checked systematically, but donors' levels deeper than 0.1 eV were 0.4 eV from measured ones on average, and anion vacancies' 0.2 eV."}}, "run_times": {"this_property": ["Our DFT code, r²SCAN DFPT permittivity and Born charges with their ground state (68 atoms, 12 k-points, further k-points of its own for the field's response): 57 s on 16 vCPUs (Intel Xeon).", "Our DFT code, RPA@r²SCAN dielectric matrix at one q-point with its ground state (68 atoms, 2 k-points, 2,980 empty bands, 100 eV screening cutoff): 6.6 min on 16 vCPUs (AMD EPYC).", "Our DFT code, DD-RSH-CAM single point (68 atoms, 8 k-points): 2.1 min on 32 vCPUs (Intel Xeon).", "Our DFT code, r²SCAN single point, 2 runs (68 atoms): 12 s (12 k-points) and 19 s (56 k-points) on 16 vCPUs (AMD EPYC).", "Our DFT code, r²SCAN single point with band energies, 4 runs (68 atoms): from 13 s (12 k-points, bands at 10 k-points) to 31 s (30 k-points, bands at 4 k-points) on 16 vCPUs, summing to 86 s.", "Our DFT code, HSE06 single point (68 atoms, 8 k-points): 3.2 min on 32 vCPUs (Intel Xeon).", "Our DFT code, r²SCAN DFPT Γ-point phonons, permittivity and Born charges with their ground state (68 atoms, 12 k-points, further k-points of its own for the field's response): 5.5 min on 16 vCPUs (Intel Xeon).", "pydefect, finite-size charge corrections, 14 runs: 2 to 4 s each on 4 vCPUs (AMD EPYC), summing to 40 s.", "Its runs, timed or not, include those on the perfect crystal, and the semilocal search for the defect's structures."]}}